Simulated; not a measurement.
{"formula": "RbLi2(NH2)3", "space_group": "Cmcm", "property": "electric field gradients and quadrupole couplings", "method": {"name": "r²SCAN+rVV10", "program": "dft", "known_error": "In our tests on 74 crystals, 83 quadrupole couplings of various elements lay typically 10% from the measured ones, and within 25% four times in five, though small ones can be far off."}, "notes": ["The gradients are for atoms at rest. Vzz is the tensor's principal value of largest size. A coupling is the size of eQVzz/h, for the isotope's tabulated quadrupole moment Q (Stone, IAEA, INDC(NDS)-0833, 2021). A site's number counts its element's sites in the structure's order.", "Our tests had no ²H, and no ¹⁴N in a molecule. Where water or a CH₃, NH₃ or NH₄ group turns, a measured coupling is an average, and can be far smaller.", "The remaining notes are on the crystal's structure and ground state.", "The gap in r²SCAN+rVV10 is typically 20 to 30% too narrow, by our tests."], "caution": "Some of these results are doubtful; see the notes after them.", "values": {"sites": {"Rb": {"Vzz_1e21_V_per_m2": -0.5, "asymmetry": 0.23, "isotope": "87Rb", "quadrupole_coupling_size_MHz": 1.61, "highest_NQR_line_MHz": 0.813}, "Li": {"Vzz_1e21_V_per_m2": 0.22, "asymmetry": 0.41, "isotope": "7Li", "quadrupole_coupling_size_MHz": 0.214, "highest_NQR_line_MHz": 0.11}, "N1": {"Vzz_1e21_V_per_m2": -8.15, "asymmetry": 0.75, "Vzz_axis": "along c", "isotope": "14N", "quadrupole_coupling_size_MHz": 4.03, "highest_NQR_line_MHz": 3.77}, "N2": {"Vzz_1e21_V_per_m2": -7.64, "asymmetry": 0.81, "Vzz_axis": "along c", "isotope": "14N", "quadrupole_coupling_size_MHz": 3.78, "highest_NQR_line_MHz": 3.6}, "H1": {"Vzz_1e21_V_per_m2": 3.83, "asymmetry": 0.13, "isotope": "2H", "quadrupole_coupling_size_MHz": 0.265, "highest_NQR_line_MHz": 0.208}, "H2": {"Vzz_1e21_V_per_m2": 3.92, "asymmetry": 0.13, "isotope": "2H", "quadrupole_coupling_size_MHz": 0.271, "highest_NQR_line_MHz": 0.212}, "H3": {"Vzz_1e21_V_per_m2": 3.97, "asymmetry": 0.15, "isotope": "2H", "quadrupole_coupling_size_MHz": 0.275, "highest_NQR_line_MHz": 0.216}}}, "structure": {"cell": {"a": 8.504, "b": 10.826, "c": 5.21}, "sites": [["Rb", "4c", 0, 0.2159, 0.25], ["Li", "8e", 0.3544, 0, 0], ["N", "4c", 0, 0.599, 0.25], ["N", "8g", 0.2249, 0.8979, 0.25], ["H", "8g", 0.0927, 0.6589, 0.25], ["H", "8g", 0.1144, 0.9348, 0.25], ["H", "8g", 0.202, 0.8056, 0.25]], "relaxed_in": "r²SCAN+rVV10", "starting_structure": "a calculated one from the Materials Project"}, "ground_state": {"method": "r²SCAN+rVV10", "program": "dft", "energy_above_hull_meV_per_atom": 10, "magnetic_order": "none"}, "notes_on_the_results": {"notes": ["By Löwdin's projections, N1's p orbital along the axis of Vzz holds 1.86 electrons, and the two across it 1.40 each on average; N2's p orbital along the axis of Vzz holds 1.84 electrons, and the two across it 1.38 each on average. These counts move charge from anions to cations, so they compare only between sites with like neighbours, and to about 0.03 electron. In our tests such counts followed large changes of a gradient, but not always those of about 10%.", "Where the asymmetry is near 1, Vzz's sign and axis say little."]}, "run_times": {"this_property": ["r²SCAN+rVV10 single point with electric field gradients (24 atoms, 180 k-points): 6 s on 16 vCPUs (AMD EPYC).", "r²SCAN+rVV10 single point (24 atoms, 180 k-points): 8 s on 16 vCPUs (AMD EPYC).", "Together these used 3.7 vCPU-minutes."]}}